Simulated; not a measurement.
{"material": "amorphous Ge₄₂Se₅₈", "family": "infrared chalcogenide glasses", "design": {"base": "Se", "second": "Ge", "second_percent": 42, "third": null, "third_percent": 0, "fourth": null, "fourth_percent": 0}, "nominal_atomic_percent": {"Ge": 42.0, "Se": 58.0}, "method": "One cell of this glass, which learned potentials quenched from the melt and DFT then relaxed. One cell's values scatter about the glass's. The melts were cooled under a load, which was chosen to bring six trial glasses near their measured densities. So fast a quench leaves more disorder than a real glass has, and the composition may really crystallise or unmix. VASP then calculated the cells in r²SCAN+rVV10 at one k-point, without spin. A cell counts as relaxed if no force is over 0.15 eV/Å. A learned potential proposes how the ions follow a strain or a field, and directions in which it slides are pinned. That can leave one cell's modulus a fifth too high. The moduli are Voigt's averages, an upper bound. Neighbours are counted within 0.4 Å of the sum of their covalent radii but not across four-membered rings, and their means are over the atoms. The mean bond length averages each kind of bond's median. The formation energy is from the elements' crystals and molecules, whose runs had their own cutoff and k-meshes, with no correction. The electrons' responses are plain r²SCAN's. The spectrum is of independent electrons on a finer mesh, with the empty bands raised by HSE06's shift. Tauc's line is fitted where α is 100,000 to 400,000 per cm. The index is at 1550 nm, from that spectrum alone. The index leaves out the defects' absorption, below the Tauc gap or under 0.25 eV in r²SCAN. A nearly gapless cell's index can be a fifth from the others'.", "check_against_measurements": {"summary": "Against measurements on chalcogenide films and glasses, this method's mean error, and its root-mean-square error in a change, were: density 3% low and 4% (32 cases, and 1 with no value); Young's modulus 14% low and 20% (32 cases); index 7% high and 11% (18 cases); dielectric constant κ 4% high and 24% (8 cases, and 2 with no value); Tauc gap 22% low and 29% (27 cases). Over amorphous materials of all sorts, they were 1% high and 2% for 50 bond lengths, and 1% high and 13% for 53 coordination numbers. Between like materials the Tauc gap did no better than predicting no change. There were too few cases to judge dielectric constant κ. No formation energy or thermal conductivity was compared.", "properties": {"density": {"bar": "met", "least_change_taken_as_resolved": "10%"}, "Young's modulus": {"bar": "missed, with an error in a change of 20%, against a bar of 13% and 44% for predicting no change", "least_change_taken_as_resolved": "22%"}, "refractive index": {"bar": "missed, with an error in a change of 11%, against a bar of 3.5% and 22% for predicting no change", "least_change_taken_as_resolved": "13%"}, "mean bond length": {"bar": "missed, with an error in a change of 2.7% among films, against a bar of 2% and 22% for predicting no change", "least_change_taken_as_resolved": "4%"}, "mean coordination number": {"bar": "missed, with an error in a change of 13% (15% among films), against a bar of 10% and 69% for predicting no change", "least_change_taken_as_resolved": "17%"}}, "failed": {"Tauc gap, between like materials": "an error in a change of 29%, against a bar of 9% and 24% for predicting no change"}}, "atoms_in_the_cell": {"Ge": 42, "Se": 58}, "density_g_per_cm3": 4.553, "youngs_modulus_gpa": 25.809, "mean_coordination": 2.84, "mean_bond_length_angstrom": 2.432, "formation_energy_ev_per_atom": -0.162, "bulk_modulus_gpa": 19.755, "shear_modulus_gpa": 10.064, "failures": [], "structure_from_the_learned_potential": {"cubic_cell_side_angstrom": 14.046, "positions_angstrom": {"Ge": [[11.478, 5.777, 5.774], [2.61, 11.391, 13.315], [7.274, 8.828, 4.726], [10.395, 1.426, 11.037], [6.087, 1.153, 8.382], [6.997, 4.773, 4.251], [3.546, 12.793, 9.823], [7.136, 6.837, 9.384], [0.15, 2.011, 1.392], [8.924, 3.508, 7.236], [3.878, 3.303, 5.419], [6.179, 11.88, 6.869], [0.489, 7.164, 4.284], [13.882, 4.589, 8.599], [12.727, 11.913, 5.077], [10.905, 9.176, 6.614], [12.187, 1.731, 7.168], [1.521, 0.558, 6.088], [10.168, 2.636, 3.864], [9.397, 10.634, 2.832], [6.185, 12.458, 4.412], [1.069, 4.672, 11.827], [6.884, 0.038, 12.85], [0.644, 10.904, 10.757], [7.429, 6.416, 13.027], [4.511, 6.335, 11.586], [9.546, 9.164, 0.637], [12.67, 4.859, 2.138], [10.081, 12.293, 12.836], [0.745, 10.836, 2.337], [1.355, 9.505, 4.4], [3.498, 13.194, 2.003], [11.053, 9.104, 11.802], [2.223, 7.652, 10.881], [8.505, 0.469, 1.652], [12.296, 9.147, 8.915], [6.956, 9.543, 7.099], [14.018, 0.772, 10.15], [6.722, 3.612, 11.536], [3.818, 6.866, 4.893], [12.619, 2.575, 13.607], [2.04, 1.438, 13.904]], "Se": [[3.936, 12.041, 7.43], [9.305, 1.634, 5.826], [11.815, 10.983, 10.567], [11.05, 4.222, 0.555], [1.131, 13.167, 2.253], [1.96, 5.213, 9.644], [1.025, 6.801, 12.851], [10.709, 11.605, 6.225], [6.728, 10.488, 3.043], [8.848, 9.923, 12.439], [12.953, 3.779, 11.457], [5.521, 1.71, 6.162], [8.976, 9.167, 8.201], [3.827, 5.338, 6.698], [4.108, 1.213, 1.058], [7.58, 13.35, 8.009], [9.477, 8.381, 4.073], [4.503, 1.183, 10.035], [7.934, 1.988, 14.014], [5.432, 4.927, 9.799], [8.781, 5.042, 11.72], [11.727, 0.214, 9.139], [1.814, 13.502, 12.479], [0.685, 8.958, 9.176], [11.811, 0.468, 12.845], [6.353, 8.034, 11.594], [8.232, 7.197, 1.036], [3.514, 9.16, 5.388], [5.519, 5.082, 13.545], [12.627, 7.126, 2.85], [3.253, 10.213, 11.378], [7.553, 5.288, 6.488], [5.368, 8.199, 8.152], [4.443, 11.434, 0.734], [3.833, 12.746, 4.275], [11.327, 7.356, 10.287], [8.847, 4.341, 2.809], [1.09, 12.772, 9.016], [0.613, 2.231, 8.03], [8.755, 13.513, 11.147], [13.828, 6.286, 6.489], [2.331, 6.062, 3.251], [10.698, 0.736, 2.552], [0.438, 10.755, 6.172], [1.861, 2.474, 4.545], [10.961, 4.463, 7.948], [12.452, 11.01, 2.859], [0.893, 9.967, 0.149], [0.731, 4.419, 1.253], [12.318, 3.643, 4.334], [5.099, 3.667, 3.383], [13.191, 0.228, 5.107], [8.195, 12.456, 0.546], [11.771, 8.537, 13.972], [2.792, 3.104, 12.329], [7.964, 2.51, 9.173], [5.982, 6.985, 3.672], [6.832, 0.473, 3.343]]}}, "structure_relaxed_by_dft": {"cubic_cell_side_angstrom": 14.067, "positions_angstrom": {"Ge": [[11.358, 5.806, 5.809], [2.584, 11.453, 13.404], [7.238, 8.842, 4.722], [10.404, 1.322, 10.963], [6.035, 1.219, 8.308], [6.891, 4.778, 4.228], [3.692, 12.854, 9.826], [7.114, 6.791, 9.542], [0.112, 1.976, 1.316], [8.887, 3.519, 7.236], [3.837, 3.312, 5.428], [6.188, 11.876, 6.871], [0.396, 7.217, 4.397], [13.858, 4.531, 8.696], [12.673, 11.989, 5.111], [10.965, 9.205, 6.426], [12.266, 1.722, 7.237], [1.474, 0.492, 6.091], [10.065, 2.639, 3.822], [9.424, 10.652, 2.8], [6.189, 12.495, 4.413], [1.081, 4.798, 11.803], [6.977, 13.917, 12.701], [0.707, 10.921, 10.796], [7.541, 6.355, 13.117], [4.466, 6.223, 11.894], [9.683, 9.168, 0.605], [12.648, 4.876, 2.158], [10.23, 12.189, 12.871], [0.749, 10.928, 2.423], [1.321, 9.551, 4.502], [3.488, 13.35, 2.055], [11.251, 9.047, 11.753], [2.367, 7.767, 10.877], [8.496, 0.368, 1.565], [12.441, 9.168, 8.777], [6.994, 9.52, 7.122], [0.043, 0.755, 10.203], [6.807, 3.582, 11.63], [3.785, 6.899, 4.953], [12.635, 2.639, 13.546], [2.02, 1.501, 13.861]], "Se": [[3.93, 12.058, 7.409], [9.272, 1.645, 5.818], [11.931, 10.967, 10.504], [11.054, 4.23, 0.53], [1.095, 13.289, 2.298], [1.917, 5.278, 9.599], [1.029, 6.93, 12.815], [10.65, 11.665, 6.243], [6.742, 10.523, 3.019], [9.02, 9.853, 12.383], [12.978, 3.879, 11.403], [5.58, 1.781, 6.062], [9.08, 9.008, 8.063], [3.858, 5.34, 6.738], [4.069, 1.327, 1.014], [7.499, 13.386, 8.089], [9.463, 8.423, 4.092], [4.307, 1.328, 9.814], [7.975, 1.832, 13.876], [5.413, 4.93, 9.965], [8.885, 5.022, 11.74], [11.85, 0.103, 9.131], [1.728, 13.543, 12.513], [0.858, 9.034, 9.155], [11.813, 0.526, 12.861], [6.353, 7.962, 11.775], [8.341, 7.225, 1.072], [3.43, 9.138, 5.631], [5.771, 4.895, 13.743], [12.628, 7.163, 2.852], [3.3, 10.172, 11.552], [7.579, 5.336, 6.424], [5.408, 8.265, 8.303], [4.421, 11.57, 0.793], [3.825, 12.846, 4.317], [11.498, 7.349, 10.189], [8.704, 4.292, 2.729], [1.178, 12.819, 9.088], [0.669, 2.19, 8.073], [8.924, 13.312, 11.085], [13.735, 6.255, 6.563], [2.253, 6.131, 3.342], [10.646, 0.722, 2.545], [0.402, 10.9, 6.231], [1.81, 2.459, 4.603], [10.882, 4.528, 7.979], [12.441, 11.08, 2.896], [0.898, 10.02, 0.259], [0.724, 4.367, 1.375], [12.204, 3.669, 4.303], [4.962, 3.695, 3.358], [13.142, 0.285, 5.138], [8.199, 12.361, 0.451], [11.891, 8.461, 13.95], [2.779, 3.167, 12.289], [7.933, 2.517, 9.175], [5.92, 7.009, 3.645], [6.782, 0.442, 3.211]]}}, "run_times": ["melt and quench on a learned NEP in LAMMPS, and an anneal on PET-MAD-S 1.6, 6 runs (100 atoms): 879 to 1,271 s each on 4 vCPUs (AMD EPYC).", "r²SCAN+rVV10 relaxation in VASP, 6 runs (100 atoms): 599 to 1,491 s each on 16 vCPUs (AMD EPYC, Intel Xeon).", "r²SCAN response to a field in VASP, 4 runs (100 atoms): 952 to 1,137 s each on 16 vCPUs (Intel Xeon).", "r²SCAN+rVV10 force constants in VASP, 4 runs (100 atoms): 426 to 960 s each on 16 vCPUs (AMD EPYC, Intel Xeon).", "r²SCAN+rVV10 elastic constants in VASP, 6 runs (100 atoms): 595 to 1,159 s each on 16 vCPUs (AMD EPYC, Intel Xeon).", "HSE06 levels in VASP, 4 runs (100 atoms): 144 to 221 s each on 16 vCPUs (AMD EPYC, Intel Xeon).", "r²SCAN optical spectrum in VASP, 4 runs (100 atoms): 330 to 411 s each on 16 vCPUs (Intel Xeon)."]}